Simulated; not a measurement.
{"formula": "Cs4AsBr", "space_group": "C2/c", "property": "orbital make-up of the electronic states", "method": {"name": "r²SCAN+rVV10, with Löwdin's projections of the states", "program": "our DFT code", "known_error": "In our tests on 61 crystals, our DFT code and VASP agreed within 0.05 eV on a centre and 1 point on a share nine times in ten, but another choice of orbitals often changes a share by 10 to 60% of itself, and typically moves a centre by 0.1 eV, or by 0.3 for an early metal's d and 0.7 for a metal's p."}, "notes": ["Our DFT code projects the states on free atoms' orbitals, made orthogonal by Löwdin's method, and our own script averages over energy, so counts and shares are approximate.", "A shell's centre is the mean energy of the middle 80% of its filled states, over all its element's atoms, and its marks are the means around their 10% and 90% points. Its count includes its share of the bonds, so a formally empty shell has one too.", "Energies are from the valence-band top, and states are counted down to −17 eV. A shell may have gaps between its marks, so its centre is a mean and needn't be a level. Weight in a distant band can pull a mark far out, and the centre too.", "The shares of the highest filled and the lowest empty state are means over any states that are degenerate with them. Those within 0.3 eV can differ, since a flatter band nearby can outweigh that state.", "The empty d shell of Cs isn't projected on, so the other atoms' shares take in part of that weight.", "These states are calculated without spin–orbit coupling, which would split Br 4p and Cs 5p."], "caution": "Some of these results are doubtful; see the notes after them.", "values": {"filled_shells": {"Cs 5p": {"electrons_per_atom": 6.0, "centre_eV": -10.0, "lower_mark_eV": -10.4, "upper_mark_eV": -9.7}, "As 4s": {"electrons_per_atom": 1.8, "centre_eV": -8.3, "lower_mark_eV": -9.9, "upper_mark_eV": -8.1}, "As 4p": {"electrons_per_atom": 4.7, "centre_eV": -0.27, "lower_mark_eV": -0.6, "upper_mark_eV": -0.1}, "Br 4p": {"electrons_per_atom": 5.8, "centre_eV": -4.26, "lower_mark_eV": -4.5, "upper_mark_eV": -3.8}}, "shares_within_0.3_eV_of_the_valence_band_top_percent": {"As 4p": 83, "the rest": 17}, "shares_within_0.3_eV_of_the_conduction_band_bottom_percent": {"As 4p": 16, "As 4s": 6, "the rest": 77}, "shares_of_the_highest_filled_state_percent": {"As 4p": 89, "the rest": 11}, "shares_of_the_lowest_empty_state_percent": {"As 4s": 8, "As 4p": 5, "the rest": 87}}, "structure": {"cell": {"a": 11.108, "b": 15.768, "c": 8.133, "beta": 122.46}, "sites": [["Cs", "8f", 0.1289, 0.178, 0.0738], ["Cs", "8f", 0.1877, 0.4442, 0.2571], ["As", "4e", 0, 0.6358, 0.25], ["Br", "4e", 0, 0.0084, 0.25]], "relaxed_in": "r²SCAN+rVV10", "starting_structure": "a calculated one from the Alexandria database"}, "ground_state": {"method": "r²SCAN+rVV10", "program": "our DFT code", "energy_above_hull_meV_per_atom": 43, "magnetic_order": "none"}, "notes_on_the_results": {"notes": ["The highest energy at which Cs 5p holds most of the states is −9.53 eV, and the next band begins 1.20 eV above that.", "The rest of the states lies in shells that aren't named, such as most elements' outer s, or in no orbital, as between the atoms. At the conduction-band bottom it is so large that the named shells are a poor description. Most metals' empty p shells aren't projected on, so their neighbours' counts and shares take in part of that weight.", "The remaining notes are on the crystal's structure and ground state.", "In r²SCAN+rVV10, a gap as narrow as this crystal's is often half the real one, or less."]}, "run_times": {"this_property": ["Our DFT code, r²SCAN+rVV10 single point with density of states (12 atoms, 4×4×4 k-mesh, 8×8×8 k-mesh for the density of states): 95 s on 16 vCPUs (Intel Xeon)."]}}